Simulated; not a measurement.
{"fragment": "C2H5", "formula": "C2H5", "face": "NiAl(110)", "about": "Part of a network of reactions for the thermal atomic layer deposition of NiAl on itself. The slab was cut from the crystal at rev-vdW-DF2's lattice (a = 2.881 Å), and is 6.2 Å thick, with its lowest 50% of atoms held and Al and Ni outermost. In rev-vdW-DF2 it had the lowest surface energy of 8 endings of 5 low-index faces that aren't polar, each in its smallest cell, at chemical potentials midway between those of the film's equilibria with its two neighbouring solids. In rev-vdW-DF2's tests of this slab with Cl, CO and an adatom, a finer k-mesh than the energies' moved an energy of adsorption by up to 0.02 eV (1.2%), a wider cell (where the site was the same) by 0.01 eV (1.1%), and more held layers by 0.04 eV (2.9%), where the percentages are of those energies' mean size.", "method": "Plane-wave PAW DFT. rev-vdW-DF2 made the structures and vibrations, from starts that learned potentials proposed, and r²SCAN+rVV10, optB88-vdW and RPBE are single points on those structures. optB88-vdW is close kin to rev-vdW-DF2, so their agreement shows little, and RPBE has no dispersion, so it binds large fragments too weakly. A star marks what is adsorbed. Each fragment is alone in its cell on a clean face, where a film that grows is crowded and rough. Energies are electronic, with no zero-point energy unless they say so. The slab is Al32Ni32, with its lowest 32 atoms held, in a cell of 0.94 nm² by 22.5 Å, with a dipole correction. Its k-mesh is 2×2 shifted for structures and 3×3 for energies, which are extrapolated from a Gaussian smearing of 0.2 eV. Each energy had a search for lower electronic states. rev-vdW-DF2's also tested for a magnet, and the other methods have spin only where it found one. Free molecules and solids were relaxed in rev-vdW-DF2 too, in cells and meshes of their own, and each method has one cutoff for them and the slab. Atoms count as bonded within 1.22 times the sum of their covalent radii plus 0.1 Å, and hollows of different stacking aren't told apart. Wavenumbers are with the slab held still, so by the reduced mass the stretch of a bond to one of its atoms is too low, by up to about half where that atom is much the lighter.", "search": "The learned potential PET-MAD relaxed 40 starts, which were made by docking it at random sites. It then tried 16 changes to the lowest. Another learned potential relaxed 96 more starts. DFT relaxed 5 of the proposed structures.", "known_errors": ["Against 9 binding energies of H, O and small molecules on Ru, Rh and Ir, derived from measurements, the mean absolute error was 0.33 eV (29% of the mean size) in rev-vdW-DF2, 0.49 (43%) in r²SCAN+rVV10, 0.33 (29%) in optB88-vdW and 0.29 (25%) in RPBE. In rev-vdW-DF2, all of them were too strong. RPBE's error is mostly that of NH₃ and two alkanes, which it binds too weakly or not at all. In rev-vdW-DF2, 7 differences between them of over 0.2 eV (0.61 on average) were 25% off, and 100% had the right sign. So rev-vdW-DF2 missed our pass mark (0.2 eV and 25%, with differences under 50% off and 85% right in sign). Trends between faces are barely tested. No measured case had a halogen, a precursor or a large ligand, or was on Mo or a compound.", "A random 75 early fragments were searched again, about three times as hard and from another seed. In rev-vdW-DF2 that found a state over 0.1 eV lower (3% of a mean formation energy) in 6 of them, by at most 0.8 eV. The larger ones among them had had about 50 to 65 starts on PET-MAD, where later ones have 112."], "formation_energy_eV": {"reaction": "2 CH4(g) → C2H5* + 1.5 H2(g)", "rev-vdW-DF2": 1.5, "r²SCAN+rVV10": 1.67, "optB88-vdW": 1.41, "RPBE": 2.09, "range": "0.68 eV, 41% of their mean size (0.26 eV without RPBE)", "signs": "agree"}, "in_rev-vdW-DF2": {"bonded": "C to 1 Al", "bonds_to_the_slab_Å": {"C1–Al(s)": [2.04]}, "own_bonds_Å": {"C1–H2": 1.1, "C1–H3": 1.1, "C1–C4": 1.53, "C4–H5": 1.1, "C4–H6": 1.1, "C4–H7": 1.1}, "bader_charge_e": -0.62, "bader_charges_e": {"C1": -0.58, "H2": -0.01, "H3": -0.01, "C4": 0.03, "H5": -0.02, "H6": -0.02, "H7": -0.01}, "work_function_eV": {"clean": 4.89, "with_it": 4.8}, "largest_move_of_a_slab_atom_Å": 0.3, "poses_and_their_eV_above_it_on_the_structures_mesh": [["C to 1 Al", 0.0], ["C to 1 Al", 0.04], ["C to 1 Al", 0.06], ["C to 1 Al and 1 Ni", 0.09]], "structure_Å": "C1 0.00 0.00 2.34; H2 -1.07 -0.10 2.60; H3 0.49 -0.95 2.62; C4 0.62 1.18 3.09; H5 1.70 1.29 2.85; H6 0.13 2.13 2.82; H7 0.54 1.06 4.18; Al(s) 0.08 0.09 0.30"}, "run_times": ["a search for a fragment's poses with the learned potential PET-MAD (71 atoms): 144 s on 16 vCPUs (AMD EPYC).", "relaxations with a learned potential, and not DFT (71 atoms): 7 s on one shared H100.", "rev-vdW-DF2 relaxation of a slab, 6 runs (64 to 71 atoms): 23 to 173 s each on 16 vCPUs (AMD EPYC).", "rev-vdW-DF2 single point on a slab, with a search for lower electronic states, 3 runs (64 to 71 atoms): 11 to 262 s each on 16 vCPUs (AMD EPYC).", "r²SCAN+rVV10 single point on a slab, with a search for lower electronic states, 2 runs (64 to 71 atoms): 71 to 129 s each on 16 vCPUs (AMD EPYC).", "optB88-vdW single point on a slab, with a search for lower electronic states, 2 runs (64 to 71 atoms): 18 to 28 s each on 16 vCPUs (AMD EPYC).", "RPBE single point on a slab, with a search for lower electronic states, 2 runs (64 to 71 atoms): 17 to 31 s each on 16 vCPUs (AMD EPYC).", "rev-vdW-DF2 force constants of an adsorbate by finite differences in the DFT code, 2 runs (71 atoms): 165 to 327 s each on 16 vCPUs (AMD EPYC)."]}